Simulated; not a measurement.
{"formula": "Sc3Bi2Se", "space_group": "Fddd", "property": "relaxed structure and formation energy", "method": {"name": "r²SCAN", "program": "our DFT code", "known_error": "On compounds other than oxides and halides in our tests, it missed measured formation enthalpies by 0.06 eV per atom and volumes by 1.6% on average. Its competing phases and elements may have used any of our builds. Put on one zero, their energies agreed within 0.13 meV per atom in nine of ten, but about one magnetic run in fifty ended in another state."}, "notes": ["A learned potential took the relaxation's first steps, and DFT finished it. No distortion of lower symmetry was looked for, except any that an order of spins or orbitals brings, so the crystal may be unstable against one.", "The values with spin–orbit coupling rest on a further run, with no atom moved. All the others leave it out. In our tests on six compounds, our DFT code and VASP differed by 0.01 eV per atom on average in the coupling's effect on the formation energy.", "The hull is built from a list of measured and predicted phases of these elements, in the same method. Most of those were relaxed by a learned potential and then loosely by DFT, which in a few left the potential's cell as it was.", "In our tests the cohesive energies of 22 transition metals missed by 0.4 eV per atom on average, and a compound carries its elements' errors in proportion.", "Without spin–orbit coupling, which lowers free atoms of Tl, Pb, Bi and Po, the cohesive energy is too high.", "The states at the Fermi level are averaged over about 0.1 eV.", "A label such as Sc1 counts that element's sites, in the structure's order.", "The formation energy is relative to hcp Sc (ferromagnetic in r²SCAN, unlike the real metal; the moments lower that metal by about 40 meV per Sc atom), rhombohedral Bi and trigonal Se.", "Our list of phases has no other structure of this formula, so none was compared."], "structure": {"origin_choice": 2, "cell": {"a": 8.266, "b": 11.684, "c": 24.649}, "sites": [["Sc", "16e", 0.3572, 0.125, 0.125], ["Sc", "32h", 0.117, 0.369, 0.2115], ["Bi", "16g", 0.125, 0.125, 0.3769], ["Bi", "16g", 0.125, 0.125, 0.5439], ["Se", "16g", 0.125, 0.125, 0.0416]], "relaxed_in": "r²SCAN", "before_relaxation": {"source": "a calculated one from the Alexandria database", "space_group": "Fddd", "origin_choice": 2, "cell": {"a": 8.294, "b": 11.711, "c": 24.695}, "sites": [["Sc", "16e", 0.3522, 0.125, 0.125], ["Sc", "32h", 0.1157, 0.3673, 0.2122], ["Bi", "16g", 0.125, 0.125, 0.3774], ["Bi", "16g", 0.125, 0.125, 0.5448], ["Se", "16g", 0.125, 0.125, 0.0414]]}}, "values": {"formation_energy_eV_per_atom": -1.131, "energy_above_hull_meV_per_atom": 47, "cohesive_energy_eV_per_atom": 4.33, "band_gap_eV": 0.0, "states_at_fermi_level_per_eV_per_atom": 0.44, "unenhanced_sommerfeld_coefficient_mJ_per_K2_per_mol_of_atoms": 1.04, "density_g_per_cm3": 7.05, "volume_Å3_per_atom": 24.8, "magnetic_order": "none", "formation_energy_with_spin_orbit_eV_per_atom": -1.116, "band_gap_with_spin_orbit_eV": 0.0, "states_at_fermi_level_with_spin_orbit_per_eV_per_atom": 0.46, "dimensions_of_bonding": 3, "is_polar": false, "nearest_neighbours_Å": {"Sc–Se": 2.81, "Sc–Bi": 2.93}, "neighbours": {"Sc1": "2 Se at 2.81 Å and 4 Bi (2 at 2.93 and 2 at 2.98 Å)", "Sc2": "2 Se at 2.81 and 2.85 Å and 4 Bi at 2.95 to 3.00 Å", "Bi1": "6 Sc (2 at 2.93, 2 at 2.96 and 2 at 2.98 Å) [octahedron, angles 85 to 94°]", "Bi2": "6 Sc (2 at 2.95, 2 at 2.98 and 2 at 3.00 Å) [octahedron, angles 86 to 96°]", "Se": "6 Sc (4 at 2.81 and 2 at 2.85 Å) [SeSc₆ octahedron]"}, "shortest_distances_of_other_pairs_Å": {"Sc–Sc": 3.84, "Bi–Bi": 4.0}, "lowest_mixture_of_other_formulas": [{"formula": "ScBi", "space_group": "P6_3/mmc", "share_of_atoms": 0.667, "formation_energy_eV_per_atom": -0.85, "structure_is_from": "our own calculations"}, {"formula": "ScSe", "space_group": "P6_3/mmc", "share_of_atoms": 0.333, "formation_energy_eV_per_atom": -1.836, "structure_is_by_analogy": true}], "energy_above_that_mixture_meV_per_atom": 47}, "notes_on_the_results": {"notes": ["The ScSe in the mixture lies 33 meV per atom below a measured form, which is in space group Fm-3m (COD 1537916).", "No lower state came from starting with parallel spins."]}, "run_times": {"relaxation_and_ground_state": ["The learned potential PET-MAD, first guess at the structure, which DFT may not use (24 atoms): 10 s on 4 vCPUs (Intel Xeon).", "Our DFT code, r²SCAN single point, 5 runs (24 atoms): from 23 s (75 k-points, light settings) to 2.0 min (75 k-points, spin-polarised, light settings) on 4 vCPUs, summing to 5.4 min.", "Our DFT code, r²SCAN relaxation (24 atoms, 96 k-points, 4 steps): 79 s on 4 vCPUs (Intel Xeon 6975P-C).", "Our DFT code, r²SCAN relaxation (24 atoms, 144 k-points, 4 steps): 40 s on 16 vCPUs (Intel Xeon).", "Our DFT code, r²SCAN single point with band energies (24 atoms, 96 k-points, bands at 94 k-points): 48 s on 16 vCPUs (AMD EPYC).", "Our DFT code, r²SCAN single point with density of states (24 atoms, 32 k-points, 256-point k-mesh for the density of states): 46 s on 4 vCPUs (Intel Xeon 6975P-C).", "Our DFT code, r²SCAN+SOC single point with density of states (24 atoms, 32 k-points, 256-point k-mesh for the density of states): 5 s on one H100 GPU.", "Together these used 54 vCPU-minutes and 5 s of an H100."]}}